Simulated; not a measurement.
{"formula": "ReO2F3", "space_group": "P2_1/c", "property": "refractive index and optical absorption", "method": {"name": "r²SCAN+rVV10 by independent particles, moved to HSE06's gap, without excitons, local fields, phonons or spin–orbit coupling", "program": "dft", "known_error": "In our tests on 54 crystals with direct gaps over 1.2 eV, it missed the refractive index measured below the gap by 3% on average, while Abbe numbers were about a quarter too high, and absorption near the edge was often only half the measured."}, "notes": ["Local fields would lower the index and the absorption most for light polarised perpendicular to its chains. If p, d or f levels of Re form a band edge, spin–orbit coupling mixes them, which can brighten a weak or forbidden transition, though not one that parity forbids.", "The onsets share the error of HSE06's gap. In our tests on 35 oxides of early transition metals to which it gave over 4 eV, HSE06's gap was always wider than the measured one, mostly an edge of absorption, by 1.0 eV on average.", "Coordinates of k are in the reciprocal axes of the conventional cell.", "The remaining notes are on the crystal's structure and ground state.", "The gap of a halide in r²SCAN+rVV10 is typically 25 to 35% too narrow, by our tests.", "With spin–orbit coupling a gap in r²SCAN+rVV10 is usually too narrow, so it needn't be nearer the real one than the gap without."], "caution": "Some of these results are doubtful; see the notes after them.", "structure": {"cell": {"a": 5.363, "b": 4.817, "c": 12.336, "beta": 99.04}, "sites": [["Re", "4e", 0.1813, 0.2208, 0.3682], ["O", "4e", 0.2444, 0.0882, 0.9826], ["O", "4e", 0.3432, 0.5716, 0.9024], ["F", "4e", 0.0445, 0.0408, 0.2125], ["F", "4e", 0.1332, 0.6002, 0.1098], ["F", "4e", 0.4038, 0.1199, 0.7883]], "relaxed_in": "r²SCAN+rVV10", "starting_structure": "a calculated one from the Materials Project"}, "values": {"refractive_index_at_long_wavelengths": 1.88, "electronic_permittivity": 3.52, "refractive_index_at_589_nm": 1.92, "refractive_index_at_589_nm_by_polarisation": {"along a": 1.81, "perpendicular to the ab plane": 1.89, "along b": 2.05}, "birefringence_at_long_wavelengths": 0.212, "birefringence_at_589_nm": 0.235, "abbe_number": 30, "onset_of_direct_absorption_at_1_per_μm_eV": 5.32, "onset_above_band_gap_eV": 0.02, "onset_of_direct_absorption_at_10_per_μm_eV": 5.37, "direct_absorption_at_589_nm_per_μm": 0, "efficiency_of_an_ideal_solar_cell_0.5_μm_thick_by_direct_absorption_percent": 0.0}, "ground_state": {"method": "r²SCAN+rVV10", "program": "dft", "energy_above_hull_meV_per_atom": 0, "magnetic_order": "none"}, "notes_on_the_results": {"notes": ["Every transition is moved up by 1.21 eV, which makes the least direct gap 5.32 eV, as in HSE06. The band gap in HSE06 is 5.29 eV, and without phonons nothing is absorbed between the two.", "The transition across r²SCAN+rVV10's least direct gap, at a point near k = (0, 0.35, 0), is weak: its Kane energy 2|p|²/m is 0.02 eV, as a mean over polarisations. The first transition at that point whose mean Kane energy is 1 eV or more lies 0.80 eV higher. But absorption is strong just above that gap, so the transition across the least direct gap doesn't describe the edge.", "The polarisations' onsets lie close together: their spread, from where one reaches 1 per μm to where all do, is 0.02 eV.", "Up to 12 eV, the mean ε₂, smoothed, has 5 peaks, of which the lowest in energy and the most prominent are 2.1 at 5.6 eV, 6.6 at 6.5 eV, 6.2 at 7.2 eV and 4.8 at 10.9 eV.", "Spin–orbit coupling, which is left out, narrows the least direct gap by 0.13 eV, and may move the onsets by as much."]}, "run_times": {"this_property": ["HSE06 single point with band energies (24 atoms, 18 k-points, bands at 10 k-points): 32 s on 16 vCPUs (AMD EPYC).", "r²SCAN+rVV10 single point with independent-particle optics, 2 runs (24 atoms, 60 k-points): 16 s (1 k-point for the optics, 61 empty bands) and 3.0 min (89 empty bands) on 16 vCPUs (AMD EPYC).", "Together these used 61 vCPU-minutes."]}}